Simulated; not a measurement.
{"material": "amorphous Mg₃₆Al₃₃Si₃₁ oxide", "nominal_atomic_percent": {"Al": 13.33, "Mg": 14.55, "O": 59.6, "Si": 12.53}, "how_its_cells_were_made": "The learned potential PET-MAD-S 1.6 cooled 6 melts of about 103 atoms (starting temperature 3400 to 4000 K) at 76 to 88 K/ps, with its pressure corrected to DFT's, to 45% of their starting temperature, and then to 300 K in a few ps. VASP, in r²SCAN+rVV10 without spin, then relaxed each glass's atoms and volume at 0 K. Springs kept the hot anions from pairing. So fast a quench leaves more disorder than a real glass has, and the composition may really crystallise or unmix.", "cell": "Number 6 of 6. One cell's values scatter about the glass's.", "atoms_in_the_cell": {"Al": 12, "Mg": 15, "O": 59, "Si": 13}, "structure": {"method": "A learned potential's quench, last relaxed in r²SCAN+rVV10 by our DFT code.", "cubic_cell_side_angstrom": 10.605, "positions_angstrom": {"Al": [[4.27, 9.8, 0.06], [10.52, 1.53, 2.0], [6.55, 4.71, 3.52], [5.46, 4.62, 10.01], [9.93, 5.13, 8.03], [3.81, 5.92, 1.42], [6.66, 9.64, 2.11], [7.57, 4.46, 6.35], [1.31, 8.92, 8.19], [8.33, 0.69, 4.31], [3.24, 2.14, 5.84], [0.11, 3.17, 10.18]], "Mg": [[10.46, 10.42, 9.9], [7.74, 1.95, 1.43], [0.73, 6.67, 10.58], [6.13, 1.92, 6.55], [9.54, 2.01, 7.02], [7.79, 2.98, 9.12], [7.73, 7.41, 7.55], [5.21, 0.73, 4.15], [1.9, 6.95, 6.31], [5.99, 9.7, 6.7], [9.47, 3.66, 4.03], [5.96, 7.76, 10.3], [3.06, 2.03, 0.8], [1.22, 9.02, 1.33], [3.16, 5.28, 4.33]], "O": [[9.73, 3.52, 8.78], [1.39, 2.59, 2.02], [9.4, 0.47, 8.32], [4.35, 3.8, 0.77], [6.87, 6.35, 3.21], [5.21, 9.52, 3.12], [2.26, 0.81, 5.25], [2.31, 3.66, 5.45], [3.91, 7.2, 2.63], [4.23, 0.9, 10.2], [9.45, 0.31, 5.73], [6.87, 0.63, 5.25], [10.14, 3.54, 5.77], [0.26, 0.05, 1.25], [7.72, 2.9, 7.15], [9.6, 2.36, 0.68], [7.34, 4.75, 9.92], [9.78, 6.03, 9.53], [6.64, 3.41, 2.2], [6.91, 1.62, 10.32], [0.77, 4.57, 0.42], [5.32, 6.09, 0.46], [3.36, 1.94, 7.62], [7.44, 0.48, 2.69], [9.47, 1.82, 3.39], [4.37, 1.82, 2.41], [7.95, 8.51, 2.19], [4.81, 2.34, 5.22], [2.13, 7.27, 8.29], [9.4, 6.86, 3.68], [4.17, 8.4, 9.56], [2.76, 6.4, 0.03], [8.59, 5.69, 7.08], [4.42, 10.08, 5.65], [0.92, 5.11, 7.26], [0.08, 4.78, 2.95], [0.75, 7.22, 1.95], [8.59, 6.17, 1.22], [5.84, 0.65, 8.06], [1.6, 0.05, 8.63], [4.79, 4.49, 3.34], [5.78, 7.62, 7.11], [5.44, 3.14, 9.03], [1.65, 2.29, 9.84], [2.11, 8.96, 6.48], [4.44, 5.9, 8.58], [2.57, 4.97, 2.35], [7.6, 7.32, 9.53], [5.91, 9.48, 0.55], [2.66, 9.17, 3.91], [3.18, 9.45, 1.4], [0.78, 8.64, 10.01], [1.35, 6.4, 4.53], [3.7, 6.24, 5.97], [0.94, 2.36, 7.33], [7.85, 9.22, 7.0], [5.96, 5.02, 6.55], [10.32, 8.77, 7.43], [7.72, 4.13, 4.63]], "Si": [[1.24, 4.21, 1.92], [8.29, 6.06, 10.23], [1.0, 3.73, 6.39], [9.26, 9.96, 7.09], [2.0, 1.59, 8.36], [0.33, 6.46, 3.31], [3.79, 8.78, 2.82], [8.18, 7.0, 2.59], [5.57, 1.53, 9.38], [4.98, 6.23, 6.93], [3.37, 7.0, 9.26], [4.99, 3.27, 2.21], [2.84, 9.92, 5.4]]}}, "density": {"method": "The volume that VASP's r²SCAN+rVV10 gave after the learned potential's quench.", "known_error": "It was 4% from the measured density (root mean square) in 45 oxide glasses and dense films.", "g_per_cm3": 2.78}, "thermal_conductivity": {"method": "Calculated by the harmonic theory of Allen and Feldman, in r²SCAN+rVV10 without spin, by our plane-wave PAW DFT code. That relaxed the cell's atoms again at its volume, to 0.003 eV/Å, and found its force constants by perturbation theory, at 500 eV and Γ. They were interpolated to 4×4×4 wavevectors, with the long-ranged forces of the Born charges. A mode's diffusivity sums its couplings to the others by the heat flux, and we gave that sum's delta function a Gaussian's standard deviation of 1.4 meV, which is four spacings of the lower half of the modes. The modes have Bose–Einstein statistics, and the structure is frozen at every temperature. Anharmonicity, the long free paths of sound waves, any electrons' heat and a film's interfaces are left out.", "known_error": "It usually reads low, and it failed its check on films. For about 55 bulk oxide glasses at room temperature, it gave a median 0.8 of the measured value, and 0.65 to 1.1 for eight in ten. About a quarter of those were measured as diffusivities, which we multiplied by our own heat capacities. For 19 oxide and nitride films the median was 0.8 too, but that range was 0.5 to 1.6, and it predicted the changes between one laboratory's films no better than assuming none. In–Zn and In–Ga–Zn oxides read 0.45 to 0.75, and no oxide of Hf or Zr could be checked. Other temperatures are nearly unchecked, and the cold values can be much lower still, as Si₃N₄'s was at 100 K.", "at_300_k_w_per_m_k": 1.13, "along_x_y_and_z_at_300_k_w_per_m_k": [1.15, 1.08, 1.17], "by_temperature_w_per_m_k": {"100 K": 0.502, "150 K": 0.748, "200 K": 0.922, "250 K": 1.04, "300 K": 1.13, "400 K": 1.25, "500 K": 1.31, "600 K": 1.35}}, "dielectric_response": {"method": "Perturbation theory in r²SCAN+rVV10 by our DFT code, on a shifted 2×2×2 mesh, with the ions' part from the harmonic modes at Γ. One soft mode can dominate that part in a cell.", "known_error": "These weren't themselves checked against measurements. In 356 oxide cells both constants were a median 2% above those of a method in VASP, whose static constant erred by about 25% against measured oxides. That one was 1.6 to 1.8 times too high for five of nine films with much La or Zr, and only 0.4 to 0.6 of the four highest measured constants, those of Nb₂O₅, SrTa₂O₆, LaLuO₃ and a bismuth borate.", "electronic_dielectric_constant": 2.56, "static_dielectric_constant": 6.8, "mean_born_charges_e": {"Al": 2.64, "Mg": 2.01, "O": -1.71, "Si": 3.02}}, "run_times": ["r²SCAN+rVV10 relaxation, perturbation theory with a field and Allen–Feldman sums in our DFT code (99 atoms): 452 s on 16 vCPUs (AMD EPYC)."]}